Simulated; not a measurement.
{"formula": "Ca(OH)2", "space_group": "P-3m1", "property": "the elastic constants, and the bulk, shear and Young's moduli", "method": {"name": "small strains, starting from the crystal as relaxed in vdW-DF-cx", "program": "VASP 6.6.1", "run_in": "vdW-DF-cx", "as_run": ["VASP strained the relaxed crystal, in vdW-DF-cx."], "by_quantity": ["bulk modulus: vdW-DF-cx, Hill's mean"], "in_general": "The cell is strained slightly along each independent direction, its atoms are relaxed, and the elastic constants are read from the stresses, in the ground state's own method and magnetic order. The moduli are Hill's means for a dense polycrystal at 0 K. They say how a perfect crystal gives at first, and nothing of when it yields or breaks. Our DFT code, VASP or ABINIT gives the forces and stresses, and our own scripts fit the constants to them. Outside our DFT code they also relax the atoms, and they correct VASP's stress for its cutoff."}, "notes": ["VASP strained the relaxed crystal, in vdW-DF-cx."], "values": {"bulk_modulus_in_GPa": 37, "shear_modulus_in_GPa": 23, "Young's_modulus_in_GPa": 57}, "structure": {"cell": {"a": 3.574, "c": 4.798}, "sites": [["Ca", "1a", 0, 0, 0], ["O", "2d", "1/3", "2/3", 0.2384], ["H", "2d", "1/3", "2/3", 0.4415]], "relaxed_in": "vdW-DF-cx", "starting_structure": "a measured one from the Crystallography Open Database"}, "notes_on_the_results": {"notes": ["Elastic constants in GPa (atoms relaxed under strains of about 1%, x along a and y in the plane of a and b): C₁₁ = 106, C₁₂ = 33.0, C₁₃ = 12.1, C₃₃ = 46.5, C₄₄ = 12.8, C₁₄ = −1.0.", "A polycrystal, by Hill's mean: bulk modulus 37.5 GPa, shear modulus 22.8 GPa, Young's modulus 56.9 GPa, Poisson's ratio 0.25."]}, "run_times": {"this_calculation": ["The learned potential PET-OMat, finite-difference Hessian to precondition DFT's relaxation, 5 runs (5 atoms): 9 to 12 s each on 4 vCPUs (AMD EPYC), summing to 52 s.", "VASP, vdW-DF-cx relaxation in a fixed cell for the elastic constants, 5 runs (5 atoms, 384 k-points): from 21 s (1 step) to 80 s (3 steps) on 16 vCPUs (AMD EPYC), summing to 4.3 min.", "Together these used 72 vCPU-minutes."]}}